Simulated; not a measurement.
{"formula": "Eu2SF2", "space_group": "P-3m1", "property": "effective masses", "method": {"name": "r²SCAN without spin–orbit coupling or phonons, as the bare bands' conductivity masses, averaged over each edge's carriers at 300 K", "program": "The DFT code and BoltzTraP2 26.3.1", "known_error": "We have no test on magnets or on bands as narrow as its holes', whose masses depend strongly on the functional, and whose real carriers often hop as small polarons."}, "notes": ["A carrier's mass is the harmonic mean over directions.", "The distance to the next band is the least at one k-point, among the states within 0.1 eV of the edge.", "A density-of-states mass is that of one band with both spins which would hold as many carriers.", "Spin–orbit coupling on its heavy atoms can change the masses markedly.", "The moments are held in their order, which a real crystal may have lost at 300 K. Another order, even of nearly the same energy, can halve or double a heavy mass.", "Values are capped at 50 mₑ. A heavier mass is only rough, and the interpolation's noise can make it far too light.", "r²SCAN puts europium's filled 4f states too high, so the holes here may be theirs where a real crystal's aren't.", "Coordinates of k are in the reciprocal axes of the conventional cell.", "The remaining notes are on the crystal's structure and ground state.", "r²SCAN can make the volume of a compound of divalent Eu 5% too small.", "r²SCAN puts europium's filled 4f states too high, so the real gap may be much wider than r²SCAN's.", "r²SCAN can choose the wrong magnetic order, or give one to a crystal that really has none."], "caution": "Some of these results are doubtful; see the notes after them.", "structure": {"cell": {"a": 4.108, "c": 6.831}, "sites": [["Eu", "2d", "1/3", "2/3", 0.2542], ["S", "1a", 0, 0, 0], ["F", "2d", "1/3", "2/3", 0.6187]], "relaxed_in": "r²SCAN", "starting_structure": "a calculated one, made by putting other elements into a structure from the Materials Project or the Crystallography Open Database and relaxing it with the learned potential PET-OMat"}, "values": {"electron_mass_mₑ": 0.88, "electron_masses_by_direction_mₑ": {"in the ab plane": 0.91, "along c": 0.82}, "electron_density_of_states_mass_mₑ": 1.2, "effective_density_of_conduction_states_at_300_K_per_cm3": 3.2e+19, "conduction_bottom_at": "M", "distance_to_the_next_conduction_band_of_its_spin_eV": 1.83, "distance_to_the_conduction_bottom_of_the_other_spin_eV": 0.39, "hole_mass_mₑ": 28, "hole_masses_by_direction_mₑ": {"in the ab plane": 21, "along c": "over 50"}, "hole_density_of_states_mass_mₑ": 22, "effective_density_of_valence_states_at_300_K_per_cm3": 2.7e+21, "valence_top_at": "near k = (0.15, 0.05, 0.5)", "distance_to_the_next_valence_band_of_its_spin_eV": 0.0, "distance_to_the_valence_top_of_the_other_spin_eV": "over 3"}, "ground_state": {"method": "r²SCAN", "program": "dft", "energy_above_hull_meV_per_atom": 19, "magnetic_order": "ferromagnetic", "kind_of_order_is_decided_in_this_method": false}, "notes_on_the_results": {"notes": ["Holes, whose edge lies at a point near k = (0.15, 0.05, 0.5): 21.0 mₑ in the ab plane and 79 along c, with a harmonic mean of 27.8. Their density-of-states mass, that of one band with both spins which would hold as many carriers as all their valleys do, is 22.4 mₑ. At the edge's own wavevector, the next band of its spin lies 0.07 eV lower. Among the states within 0.1 eV of the edge, that vertical distance falls to zero. The other spin's edge lies about 3.42 eV lower.", "HSE06 puts the valence top at A, so the holes' masses may differ from these.", "The gap of these bands, 0.46 eV, is well under HSE06's, 2.18, so their edges may be other states than the real ones, or have other shapes.", "The remaining notes are on the crystal's structure and ground state.", "The magnetic order is undecided, since the lowest states are too close to rank with confidence.", "The gap depends on the order: in r²SCAN and on the same k-points, another state, with opposed spins and no net moment, has a gap that is 0.14 eV wider."]}, "run_times": {"this_property": ["r²SCAN single point with band energies, 3 runs (5 atoms, 450 k-points, spin-polarised): from 11 s (bands at 1 k-point) to 18 s (bands at 141 k-points) on 4 vCPUs, summing to 46 s.", "r²SCAN single point with band energies, 3 runs (5 atoms, 450 k-points, spin-polarised): from 10 s (bands at 320 k-points) to 15 s (bands at 228 k-points) on 16 vCPUs, summing to 37 s.", "BoltzTraP2, band interpolation and Boltzmann transport (5 atoms, 16 bands, 401 irreducible k-points): 16 s on 4 vCPUs (Intel Xeon).", "Together these used 14 vCPU-minutes."]}}